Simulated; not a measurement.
{"series": "AlN with 4 Mg on cation sites and 4 X on cation sites, in a cell of 48 formula units, stress-free", "what_changes": "the element X", "about": "These values are gathered from the members' own records, and the series may have further members that aren't given here. A pair of members is compared in the methods that have both. The methods disagree on it if two put it in opposite orders, each by more than any stated margin, and it's otherwise too close to tell if one is within that margin. Signs are counted likewise. A percentage is null where the mean size is within the margin. Agreement between methods doesn't show that they're right.", "quantities": [{"quantity": "the rock salt phase's energy over the wurtzite phase's, in meV per formula unit", "methods_and_checks": ["DFT, from structures that the learned potential PET-MAD proposed. Each semilocal functional has its own relaxations, and any other method is a single point on those of r²SCAN+rVV10. Rock salt's cations are always quasi-random. The nearest checks against measurements follow, for r²SCAN+rVV10. The dopant's share past which rock salt is lower than wurtzite, against where it first appears in films: 33% off on 4 values (mark 25%). This missed our marks. It's 49% against 35 to 40% in AlScN, 37% against 58% in ZnMgO, and 19% against 30% in AlCrN."], "members": [{"member": "Ti", "r²SCAN+rVV10": 187.9, "r²SCAN": 230.8, "PBEsol": 106.5, "LDA": 85.8, "HSE06": 186.3}, {"member": "Zr", "r²SCAN+rVV10": 224.8, "r²SCAN": 267.1, "PBEsol": 137.7, "LDA": 122.6, "HSE06": 218.1}, {"member": "Hf", "r²SCAN+rVV10": 212.2, "r²SCAN": 255.3, "PBEsol": 129.7, "LDA": 114.1, "HSE06": 209.5}, {"member": "Si", "r²SCAN+rVV10": 292.3, "r²SCAN": 334.1, "PBEsol": 199.1, "LDA": 182.4, "HSE06": 283.8}, {"member": "Ge", "r²SCAN+rVV10": 309.1, "r²SCAN": 351.9, "PBEsol": 223.3, "LDA": 208.7, "HSE06": 308.3}, {"member": "Sn", "r²SCAN+rVV10": 301.2, "r²SCAN": 343.9, "PBEsol": 223.6, "LDA": 211.0, "HSE06": 302.8}], "agreement": {"margin": 2.0, "all methods": {"on_each_member's_sign": {"agree": 6, "disagree": 0}, "on_each_pair's_order": {"agree": 14, "disagree": 1}}, "r²SCAN against r²SCAN+rVV10": {"on_each_member's_sign": {"agree": 6, "disagree": 0}, "on_each_pair's_order": {"agree": 15, "disagree": 0}, "mean_difference": 42.6, "mean_absolute_difference_as_percent_of_the_mean_size": 16.7, "mean_absolute_difference_in_changes_between_members_as_percent_of_their_mean_size": 0.9}, "PBEsol against r²SCAN+rVV10": {"on_each_member's_sign": {"agree": 6, "disagree": 0}, "on_each_pair's_order": {"agree": 14, "disagree": 0, "too_close_to_tell": 1}, "mean_difference": -84.6, "mean_absolute_difference_as_percent_of_the_mean_size": 33.2, "mean_absolute_difference_in_changes_between_members_as_percent_of_their_mean_size": 10.5}, "LDA against r²SCAN+rVV10": {"on_each_member's_sign": {"agree": 6, "disagree": 0}, "on_each_pair's_order": {"agree": 14, "disagree": 1}, "mean_difference": -100.0, "mean_absolute_difference_as_percent_of_the_mean_size": 39.5, "mean_absolute_difference_in_changes_between_members_as_percent_of_their_mean_size": 12.0}, "HSE06 against r²SCAN+rVV10": {"on_each_member's_sign": {"agree": 6, "disagree": 0}, "on_each_pair's_order": {"agree": 15, "disagree": 0}, "mean_difference": -3.12, "mean_absolute_difference_as_percent_of_the_mean_size": 1.4, "mean_absolute_difference_in_changes_between_members_as_percent_of_their_mean_size": 7.4}}}, {"quantity": "the wurtzite phase's gap, in eV", "methods_and_checks": ["DFT, from structures that the learned potential PET-MAD proposed. Each semilocal functional has its own relaxations, and any other method is a single point on those of r²SCAN+rVV10. The gap counts a defect's level. The nearest checks against measurements follow. The HSE06 gap, against AlScN, AlBN, AlYN and ZnMgO films: 12% off on 13 values (mark 10%); the changes are 39% off; 7 of 8 go the right way. This missed our marks."], "members": [{"member": "Ti", "r²SCAN+rVV10": 2.28, "r²SCAN": 2.28, "PBEsol": 1.98, "LDA": 1.97, "HSE06": 3.21}, {"member": "Zr", "r²SCAN+rVV10": 2.93, "r²SCAN": 2.94, "PBEsol": 2.52, "LDA": 2.51, "HSE06": 3.73}, {"member": "Hf", "r²SCAN+rVV10": 3.16, "r²SCAN": 3.18, "PBEsol": 2.71, "LDA": 2.7, "HSE06": 3.95}, {"member": "Si", "r²SCAN+rVV10": 4.18, "r²SCAN": 4.19, "PBEsol": 3.47, "LDA": 3.72, "HSE06": 4.96}, {"member": "Ge", "r²SCAN+rVV10": 3.54, "r²SCAN": 3.54, "PBEsol": 2.91, "LDA": 3.12, "HSE06": 4.41}, {"member": "Sn", "r²SCAN+rVV10": 2.88, "r²SCAN": 2.88, "PBEsol": 2.33, "LDA": 2.48, "HSE06": 3.73}], "agreement": {"margin": 0.03, "all methods": {"on_each_member's_sign": {"agree": 6, "disagree": 0}, "on_each_pair's_order": {"agree": 14, "disagree": 0, "too_close_to_tell": 1}}, "r²SCAN against r²SCAN+rVV10": {"on_each_member's_sign": {"agree": 6, "disagree": 0}, "on_each_pair's_order": {"agree": 15, "disagree": 0}, "mean_difference": 0.00667, "mean_absolute_difference_as_percent_of_the_mean_size": 0.2, "mean_absolute_difference_in_changes_between_members_as_percent_of_their_mean_size": 1.2}, "PBEsol against r²SCAN+rVV10": {"on_each_member's_sign": {"agree": 6, "disagree": 0}, "on_each_pair's_order": {"agree": 15, "disagree": 0}, "mean_difference": -0.508, "mean_absolute_difference_as_percent_of_the_mean_size": 16.1, "mean_absolute_difference_in_changes_between_members_as_percent_of_their_mean_size": 24.0}, "LDA against r²SCAN+rVV10": {"on_each_member's_sign": {"agree": 6, "disagree": 0}, "on_each_pair's_order": {"agree": 14, "disagree": 0, "too_close_to_tell": 1}, "mean_difference": -0.412, "mean_absolute_difference_as_percent_of_the_mean_size": 13.0, "mean_absolute_difference_in_changes_between_members_as_percent_of_their_mean_size": 7.9}, "HSE06 against r²SCAN+rVV10": {"on_each_member's_sign": {"agree": 6, "disagree": 0}, "on_each_pair's_order": {"agree": 14, "disagree": 0, "too_close_to_tell": 1}, "mean_difference": 0.837, "mean_absolute_difference_as_percent_of_the_mean_size": 26.5, "mean_absolute_difference_in_changes_between_members_as_percent_of_their_mean_size": 8.9}}}, {"quantity": "the barrier to uniform reversal by the layered hexagonal structure, in meV per formula unit", "methods_and_checks": ["DFT, from structures that the learned potential PET-MAD proposed. Each semilocal functional has its own relaxations, and any other method is a single point on those of r²SCAN+rVV10. A barrier is its top over the starting state, so it leaves out the larger climb from any lower structure on the way. Barriers have no measured values. The nearest checks against measurements follow, for r²SCAN+rVV10. The steepest slope of a uniform reversal's energy against its polarisation, in stress-free cells, against alloy films' coercive fields: 4.0 times as large on 9 values (mark 50%). This missed our marks. In clamped AlScN it's 6 times. Films switch by nuclei and moving walls. That slope's relative changes, against those of coercive fields: the changes are 39% off; 12 of 14 go the right way. This met our marks."], "members": [{"member": "Ti", "r²SCAN+rVV10": 143.7, "r²SCAN": 152.5, "PBEsol": 116.4, "LDA": 112.3, "HSE06": 143.1}, {"member": "Zr", "r²SCAN+rVV10": 153.5, "r²SCAN": 162.2, "PBEsol": 123.1, "LDA": 120.4, "HSE06": 149.8}, {"member": "Hf", "r²SCAN+rVV10": 150.0, "r²SCAN": 158.9, "PBEsol": 121.7, "LDA": 118.9, "HSE06": 148.0}, {"member": "Si", "r²SCAN+rVV10": 220.4, "r²SCAN": 229.3, "PBEsol": 187.3, "LDA": 185.3, "HSE06": 217.8}, {"member": "Ge", "r²SCAN+rVV10": 228.0, "r²SCAN": 237.4, "PBEsol": 196.7, "LDA": 195.4, "HSE06": 226.9}, {"member": "Sn", "r²SCAN+rVV10": 216.4, "r²SCAN": 226.1, "PBEsol": 188.7, "LDA": 187.4, "HSE06": 216.4}], "agreement": {"margin": 2.0, "all methods": {"on_each_member's_sign": {"agree": 6, "disagree": 0}, "on_each_pair's_order": {"agree": 13, "disagree": 1, "too_close_to_tell": 1}}, "r²SCAN against r²SCAN+rVV10": {"on_each_member's_sign": {"agree": 6, "disagree": 0}, "on_each_pair's_order": {"agree": 15, "disagree": 0}, "mean_difference": 9.07, "mean_absolute_difference_as_percent_of_the_mean_size": 4.9, "mean_absolute_difference_in_changes_between_members_as_percent_of_their_mean_size": 1.0}, "PBEsol against r²SCAN+rVV10": {"on_each_member's_sign": {"agree": 6, "disagree": 0}, "on_each_pair's_order": {"agree": 13, "disagree": 0, "too_close_to_tell": 2}, "mean_difference": -29.7, "mean_absolute_difference_as_percent_of_the_mean_size": 16.0, "mean_absolute_difference_in_changes_between_members_as_percent_of_their_mean_size": 6.0}, "LDA against r²SCAN+rVV10": {"on_each_member's_sign": {"agree": 6, "disagree": 0}, "on_each_pair's_order": {"agree": 13, "disagree": 1, "too_close_to_tell": 1}, "mean_difference": -32.0, "mean_absolute_difference_as_percent_of_the_mean_size": 17.3, "mean_absolute_difference_in_changes_between_members_as_percent_of_their_mean_size": 5.4}, "HSE06 against r²SCAN+rVV10": {"on_each_member's_sign": {"agree": 6, "disagree": 0}, "on_each_pair's_order": {"agree": 13, "disagree": 0, "too_close_to_tell": 2}, "mean_difference": -1.67, "mean_absolute_difference_as_percent_of_the_mean_size": 0.9, "mean_absolute_difference_in_changes_between_members_as_percent_of_their_mean_size": 3.7}}}, {"quantity": "the barrier on the lowest free path found, in meV per formula unit", "methods_and_checks": ["DFT, from structures that the learned potential PET-MAD proposed. Each semilocal functional has its own relaxations, and any other method is a single point on those of r²SCAN+rVV10. A barrier is its top over the starting state, so it leaves out the larger climb from any lower structure on the way. On a free path the rows of atoms needn't reverse in step, so its barrier depends on the cell's size. The main method is r²SCAN+rVV10. The other methods have only the saddle that is highest in the main one. Barriers have no measured values. The nearest checks against measurements follow, for r²SCAN+rVV10. The steepest slope of a uniform reversal's energy against its polarisation, in stress-free cells, against alloy films' coercive fields: 4.0 times as large on 9 values (mark 50%). This missed our marks. In clamped AlScN it's 6 times. Films switch by nuclei and moving walls. That slope's relative changes, against those of coercive fields: the changes are 39% off; 12 of 14 go the right way. This met our marks."], "members": [{"member": "Ti", "r²SCAN+rVV10": 79.3, "r²SCAN": 76.0, "PBEsol": 76.5, "LDA": 79.6, "HSE06": 75.8}, {"member": "Zr", "r²SCAN+rVV10": 81.1, "r²SCAN": 78.2, "PBEsol": 79.2, "LDA": 81.8, "HSE06": 78.7}, {"member": "Hf", "r²SCAN+rVV10": 83.2, "r²SCAN": 80.2, "PBEsol": 81.0, "LDA": 83.8, "HSE06": 80.3}, {"member": "Si", "r²SCAN+rVV10": 86.3, "r²SCAN": 82.8, "PBEsol": 84.3, "LDA": 87.4, "HSE06": 83.2}, {"member": "Ge", "r²SCAN+rVV10": 88.4, "r²SCAN": 85.0, "PBEsol": 85.3, "LDA": 88.7, "HSE06": 85.1}, {"member": "Sn", "r²SCAN+rVV10": 86.6, "r²SCAN": 83.2, "PBEsol": 84.1, "LDA": 87.3, "HSE06": 83.4}], "agreement": {"margin": 2.0, "all methods": {"on_each_member's_sign": {"agree": 6, "disagree": 0}, "on_each_pair's_order": {"agree": 10, "disagree": 0, "too_close_to_tell": 5}}, "r²SCAN against r²SCAN+rVV10": {"on_each_member's_sign": {"agree": 6, "disagree": 0}, "on_each_pair's_order": {"agree": 11, "disagree": 0, "too_close_to_tell": 4}, "mean_difference": -3.25, "mean_absolute_difference_as_percent_of_the_mean_size": 3.9, "mean_absolute_difference_in_changes_between_members_as_percent_of_their_mean_size": 6.6}, "PBEsol against r²SCAN+rVV10": {"on_each_member's_sign": {"agree": 6, "disagree": 0}, "on_each_pair's_order": {"agree": 10, "disagree": 0, "too_close_to_tell": 5}, "mean_difference": -2.42, "mean_absolute_difference_as_percent_of_the_mean_size": 2.9, "mean_absolute_difference_in_changes_between_members_as_percent_of_their_mean_size": 13.4}, "LDA against r²SCAN+rVV10": {"on_each_member's_sign": {"agree": 6, "disagree": 0}, "on_each_pair's_order": {"agree": 10, "disagree": 0, "too_close_to_tell": 5}, "mean_difference": 0.617, "mean_absolute_difference_as_percent_of_the_mean_size": 0.7, "mean_absolute_difference_in_changes_between_members_as_percent_of_their_mean_size": 8.1}, "HSE06 against r²SCAN+rVV10": {"on_each_member's_sign": {"agree": 6, "disagree": 0}, "on_each_pair's_order": {"agree": 10, "disagree": 0, "too_close_to_tell": 5}, "mean_difference": -3.07, "mean_absolute_difference_as_percent_of_the_mean_size": 3.6, "mean_absolute_difference_in_changes_between_members_as_percent_of_their_mean_size": 10.4}}}, {"quantity": "the polarisation that reverses by the layered hexagonal structure, in μC/cm²", "methods_and_checks": ["DFT, from structures that the learned potential PET-MAD proposed. Each semilocal functional has its own relaxations, and any other method is a single point on those of r²SCAN+rVV10. The nearest checks against measurements follow, for r²SCAN+rVV10. The polarisation, against the remanent one of AlScN, AlBN, AlYN, AlGdN, GaScN and ZnMgO films: 7% off on 15 values (mark 10%); the changes are 37% off; 6 of 6 go the right way. This met our marks."], "members": [{"member": "Ti", "r²SCAN+rVV10": 129.0, "r²SCAN": 128.9, "PBEsol": 127.8, "LDA": 129.6}, {"member": "Zr", "r²SCAN+rVV10": 123.5, "r²SCAN": 123.5, "PBEsol": 122.3, "LDA": 123.8}, {"member": "Hf", "r²SCAN+rVV10": 124.1, "r²SCAN": 124.1, "PBEsol": 122.9, "LDA": 124.6}, {"member": "Si", "r²SCAN+rVV10": 135.2, "r²SCAN": 135.0, "PBEsol": 134.0, "LDA": 136.2}, {"member": "Ge", "r²SCAN+rVV10": 134.1, "r²SCAN": 133.8, "PBEsol": 133.0, "LDA": 135.1}, {"member": "Sn", "r²SCAN+rVV10": 129.9, "r²SCAN": 129.6, "PBEsol": 128.9, "LDA": 131.0}], "agreement": {"margin": 0.3, "all methods": {"on_each_member's_sign": {"agree": 6, "disagree": 0}, "on_each_pair's_order": {"agree": 15, "disagree": 0}}, "r²SCAN against r²SCAN+rVV10": {"on_each_member's_sign": {"agree": 6, "disagree": 0}, "on_each_pair's_order": {"agree": 15, "disagree": 0}, "mean_difference": -0.15, "mean_absolute_difference_as_percent_of_the_mean_size": 0.1, "mean_absolute_difference_in_changes_between_members_as_percent_of_their_mean_size": 2.8}, "PBEsol against r²SCAN+rVV10": {"on_each_member's_sign": {"agree": 6, "disagree": 0}, "on_each_pair's_order": {"agree": 15, "disagree": 0}, "mean_difference": -1.15, "mean_absolute_difference_as_percent_of_the_mean_size": 0.9, "mean_absolute_difference_in_changes_between_members_as_percent_of_their_mean_size": 1.5}, "LDA against r²SCAN+rVV10": {"on_each_member's_sign": {"agree": 6, "disagree": 0}, "on_each_pair's_order": {"agree": 15, "disagree": 0}, "mean_difference": 0.75, "mean_absolute_difference_as_percent_of_the_mean_size": 0.6, "mean_absolute_difference_in_changes_between_members_as_percent_of_their_mean_size": 6.6}}}]}